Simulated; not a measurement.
{"formula": "Zr5AlPb2", "space_group": "I4/mcm", "property": "magnetic moments under pressure", "method": {"name": "r²SCAN, from cells of slightly less and more volume with the shape and atoms relaxed, at 0 K", "program": "dft", "known_error": "In our tests of r²SCAN on three strongly magnetic metals, the net moment's fall with pressure was within 12% of the measured one in two of them, but three times too small in YFe₂, and in 29 crystals whose d ln m/d ln V was 1 or more, another meta-GGA found no magnetic order in half, and typically differed by a factor of two in the rest."}, "notes": ["The values leave out spin–orbit coupling."], "caution": "The crystal's structure or ground state is in some doubt; see the notes after the results.", "values": {"log_moment_slope_with_log_volume": 9.62, "hydrostatic_bulk_modulus_GPa": 105}, "structure": {"cell": {"a": 11.329, "c": 5.573}, "sites": [["Zr", "4b", 0, 0.5, 0.25], ["Zr", "16k", 0.0756, 0.2122, 0], ["Al", "4a", 0, 0, 0.25], ["Pb", "8h", 0.1645, 0.6645, 0]], "relaxed_in": "r²SCAN", "starting_structure": "a calculated one from the Materials Cloud three-dimensional crystals database, as copied in the data set Massive Atomic Diversity"}, "ground_state": {"method": "r²SCAN", "program": "dft", "energy_above_hull_meV_per_atom": 0, "magnetic_order": "ferromagnetic", "kind_of_order_is_decided_in_this_method": false}, "notes_on_the_results": {"notes": ["With 2% less and more volume (steps of 0.02 in ln V), and the shape and atoms relaxed, in the same magnetic order, the pressure changes by +2.19 and −2.01 GPa, which is a bulk modulus of 105 GPa. Each 1% of volume changes a by 0.29% and c by 0.42%.", "The integral of the spin density's size, which is 0.11 μB per atom, changes by −17.20% when squeezed and by +21.28% when stretched, so d ln m/d ln V is 9.62. The net moment changes by −0.122 and +0.151 μB per formula unit.", "The remaining notes are on the crystal's structure and ground state.", "The magnetic order is undecided, since the lowest states are too close to rank with confidence. DFT often gives a metal weak moments that the real one lacks, so this one's may not be real."]}, "run_times": {"this_property": ["r²SCAN relaxation in a fixed cell, 7 runs (16 atoms, 320 k-points, spin-polarised): from 47 s (2 steps) to 59 s (3 steps) on 16 vCPUs (AMD EPYC), summing to 6.3 min."]}}